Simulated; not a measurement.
{"formula": "K3Ba2US6", "space_group": "C2/m", "property": "relaxed structure and formation energy", "method": {"name": "r²SCAN+rVV10", "program": "dft", "known_error": "On compounds of Pa to Cm in our tests, with or without rVV10, it missed over 50 measured formation enthalpies by 0.07 to 0.08 eV per atom and 147 volumes by 2.2% on average. Its competing phases and elements may have used any of our builds. Put on one zero, their energies agreed within 0.13 meV per atom in nine of ten, but about one magnetic run in fifty ended in another state."}, "notes": ["A learned potential took the relaxation's first steps, and DFT finished it. No distortion of lower symmetry was looked for, except any that an order of spins or orbitals brings, so the crystal may be unstable against one.", "The values with spin–orbit coupling rest on a further run, with no atom moved and the spins started along c. All the others leave it out. With Pa to Cm we haven't tested the coupling's effect on the formation energy against measurement, and it can differ much between functionals and between programs.", "The hull is built from a list of measured and predicted phases of these elements, in the same method. Most of those were relaxed by a learned potential and then loosely by DFT, which in a few left the potential's cell as it was.", "In our tests the cohesive energies of Th to Cm missed by up to 1 eV per atom.", "A label such as K1 counts that element's sites, in the structure's order.", "The formation energy is relative to bcc K, bcc Ba, α-U and orthorhombic S₈.", "Our list of phases has no other structure of this formula, so none was compared.", "A partly filled 5f shell has several states in r²SCAN, and a calculation can end in one that is up to 0.1 eV per atom above the lowest, with another gap and another ranking of the magnetic orders.", "The moments on uranium are the spins alone, without the orbital moment, which opposes the spin and is usually as large or larger. The real moments on uranium, and their order, may be quite different, or they may vanish.", "Uranium has no stable isotope, so this crystal is radioactive.", "Its gap is called direct or indirect in the zone of the magnetic cell, which is twice as large as the crystal's primitive cell and folds its bands. r²SCAN puts the filled 5f levels of uranium too high and the empty ones too low, so the real gap may be much wider than r²SCAN's.", "With spin–orbit coupling a gap in r²SCAN+rVV10 is usually too narrow, so it needn't be nearer the real one than the gap without.", "r²SCAN+rVV10 can choose the wrong magnetic order, or give one to a crystal that really has none."], "caution": "Some of these results are doubtful; see the notes after them.", "values": {"formation_energy_eV_per_atom": -1.923, "energy_above_hull_meV_per_atom": 0, "cohesive_energy_eV_per_atom": 4.56, "band_gap_eV": 1.47, "gap_is_direct": true, "least_direct_gap_eV": 1.47, "density_g_per_cm3": 3.81, "volume_Å3_per_atom": 29.9, "magnetic_order": "antiferromagnetic", "kind_of_order_is_decided_in_this_method": false, "net_moment_μB_per_formula_unit": 0.0, "formation_energy_with_spin_orbit_eV_per_atom": -1.931, "band_gap_with_spin_orbit_eV": 1.24, "dimensions_of_bonding": 3, "is_polar": false, "nearest_neighbours_Å": {"U–S": 2.65, "Ba–S": 3.12, "K–S": 3.14}, "neighbours": {"K1": "6 S (4 at 3.14 and 2 at 3.58 Å) [KS₆ octahedron, uneven bonds, angles 74 to 106°]", "K2": "6 S (2 at 3.15, 2 at 3.17 and 2 at 3.50 Å) [KS₆ octahedron, uneven bonds, angles 73 to 99°]", "Ba": "6 S (4 at 3.12 and 2 at 3.13 Å) [BaS₆ octahedron, angles 74 to 99°]", "U": "6 S (2 at 2.65 and 4 at 2.67 Å) [US₆ octahedron]", "S1": "1 U at 2.65 Å, 2 Ba at 3.12 Å and 3 K (2 at 3.17 and 1 at 3.58 Å)", "S2": "1 U at 2.67 Å, 2 Ba at 3.12 and 3.13 Å and 3 K (1 at 3.14, 1 at 3.15 and 1 at 3.50 Å)"}, "lowest_mixture_of_other_formulas": [{"formula": "K3US4", "space_group": "P2/c", "share_of_atoms": 0.667, "formation_energy_eV_per_atom": -1.636, "structure_is_from": "Alexandria"}, {"formula": "BaS", "space_group": "Fm-3m", "share_of_atoms": 0.333, "formation_energy_eV_per_atom": -2.448, "structure_is_from": "the Materials Project"}], "energy_above_that_mixture_meV_per_atom": -16}, "structure": {"cell": {"a": 7.605, "b": 13.149, "c": 7.623, "beta": 109.74}, "sites": [["K", "2a", 0, 0, 0], ["K", "4g", 0, 0.3306, 0], ["Ba", "4h", 0, 0.1663, 0.5], ["U", "2d", 0, 0.5, 0.5], ["S", "4i", 0.2856, 0, 0.7104], ["S", "8j", 0.2152, 0.3561, 0.714]], "relaxed_in": "r²SCAN+rVV10", "before_relaxation": {"source": "a calculated one from the Alexandria database", "space_group": "C2/m", "cell": {"a": 7.673, "b": 13.289, "c": 7.776, "beta": 109.53}, "sites": [["K", "2a", 0, 0, 0], ["K", "4g", 0, 0.3353, 0], ["Ba", "4h", 0, 0.167, 0.5], ["U", "2d", 0, 0.5, 0.5], ["S", "4i", 0.2846, 0, 0.7052], ["S", "8j", 0.2131, 0.3573, 0.7108]]}}, "notes_on_the_results": {"notes": ["Through its 6 S, Ba shares edges with 3 Ba and 3 U. Through its 6 S, U shares edges with 6 Ba. That count leaves out K.", "The relaxed crystal is itself among the listed phases, one from Alexandria.", "The magnetic order is undecided, since the lowest states are too close to rank with confidence. The spins lie 7.6 Å or more apart and hardly couple, so they would be paramagnetic at all but the lowest temperatures."]}, "run_times": {"relaxation_and_ground_state": ["The learned potential PET-OMat, first guess at the structure, which DFT may not use (12 atoms): 8 s on 4 vCPUs (AMD EPYC).", "r²SCAN+rVV10 single point, 8 runs (12 atoms): from 11 s (3×3×3 k-mesh, spin-polarised, light settings) to 37 s (36 k-points, spin-polarised, light settings) on 4 vCPUs, summing to 2.4 min.", "r²SCAN+rVV10 single point, 8 runs (spin-polarised): from 7 s (24 atoms, 18 k-points, light settings) to 32 s (24 atoms, 60 k-points) on 16 vCPUs, summing to 2.2 min.", "r²SCAN+rVV10 relaxation (12 atoms, 3×3×3 k-mesh, spin-polarised, 6 steps): 61 s on 16 vCPUs (Intel Xeon).", "r²SCAN+rVV10 single point with band energies, 3 runs (24 atoms, spin-polarised): from 13 s (8 k-points, bands at 8 k-points) to 86 s (60 k-points, bands at 29 k-points) on 16 vCPUs, summing to 2.2 min.", "r²SCAN+rVV10+SOC single point with band energies, 2 runs (24 atoms, 8 k-points): 30 s (bands at 8 k-points) and 41 s (with a search for the band edges over many further k-points) on 16 vCPUs (Intel Xeon).", "Together these used 1.9 vCPU-hours."]}}